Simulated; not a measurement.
{"formula": "Rb3Ag2CuCl8", "space_group": "C2/m", "property": "relaxed structure and formation energy", "method": {"name": "r²SCAN+rVV10", "program": "dft"}, "notes": ["A learned potential took the relaxation's first steps, and DFT finished it. No distortion of lower symmetry was looked for, except any that an order of spins or orbitals brings, so the crystal may be unstable against one.", "The hull is built from a list of measured and predicted phases of these elements, in the same method. Most of those were relaxed by a learned potential and then loosely by DFT, which in a few left the potential's cell as it was.", "In our tests the cohesive energies of 22 transition metals missed by 0.4 eV per atom on average, and a compound carries its elements' errors in proportion.", "A label such as Rb1 counts that element's sites, in the structure's order.", "The formation energy is relative to bcc Rb, fcc Ag, fcc Cu and Cl₂ molecules.", "Our list of phases has no other structure of this formula, so none was compared.", "r²SCAN binds monovalent Cu in halides too weakly against divalent Cu and the metal, by 0.3 to 0.5 eV for each Cu atom in our tests against measurement. So it makes the real CuCl, CuBr and CuI unstable, and halides with less Cu too stable."], "caution": "Some of these results are doubtful; see the notes after them.", "values": {"formation_energy_eV_per_atom": -1.368, "energy_above_hull_meV_per_atom": 63, "cohesive_energy_eV_per_atom": 3.04, "band_gap_eV": 0.65, "gap_is_direct": false, "least_direct_gap_eV": 0.69, "density_g_per_cm3": 3.51, "volume_Å3_per_atom": 27.65, "magnetic_order": "none", "dimensions_of_bonding": 3, "is_polar": false, "nearest_neighbours_Å": {"Cu–Cl": 2.22, "Ag–Cl": 2.35, "Rb–Cl": 3.13}, "neighbours": {"Rb1": "10 Cl (2 at 3.30, 4 at 3.72 and 4 at 3.88 Å, the nearest two 180° apart) and 2 Ag at 3.74 Å", "Rb2": "10 Cl (8 at 3.13 to 3.42 and 2 at 3.99 Å) [1 more Cl at 4.76 Å]", "Ag": "4 Cl (1 at 2.35, 1 at 2.39 and 2 at 2.72 Å, the nearest two 164° apart) [AgCl₄, with angles of 79, 94, 98 and 164°]", "Cu": "6 Cl (4 at 2.22 and 2 at 2.95 Å)", "Cl1": "1 Ag at 2.39 Å, 1 Cu at 2.95 Å and 4 Rb (1 at 3.27, 1 at 3.30 and 2 at 3.31 Å)", "Cl2": "1 Ag at 2.35 Å and 3 Rb (1 at 3.13 and 2 at 3.72 Å)", "Cl3": "1 Cu at 2.22 Å, 1 Ag at 2.72 Å (Cu–Cl–Ag 169°) and 4 Rb (2 at 3.35 to 3.42 and 2 at 3.88 to 3.99 Å)"}, "lowest_mixture_of_other_formulas": [{"formula": "Rb2AgCuCl6", "space_group": "I4/mmm", "share_of_atoms": 0.714, "formation_energy_eV_per_atom": -1.409, "structure_is_from": "Alexandria"}, {"formula": "Rb2AgCl3", "space_group": "Pnma", "share_of_atoms": 0.214, "formation_energy_eV_per_atom": -1.755, "structure_is_from": "the Materials Project"}, {"formula": "AgCl", "space_group": "Fm-3m", "share_of_atoms": 0.071, "formation_energy_eV_per_atom": -0.673, "structure_is_from": "the Materials Project"}], "energy_above_that_mixture_meV_per_atom": 63}, "structure": {"cell": {"a": 13.205, "b": 6.518, "c": 9.224, "beta": 102.8}, "sites": [["Rb", "2a", 0, 0, 0], ["Rb", "4i", 0.354, 0, 0.6211], ["Ag", "4i", 0.2845, 0, 0.1693], ["Cu", "2c", 0, 0, 0.5], ["Cl", "4i", 0.1633, 0, 0.3273], ["Cl", "4i", 0.3601, 0, 0.9619], ["Cl", "8j", 0.0817, 0.2356, 0.6572]], "relaxed_in": "r²SCAN+rVV10", "before_relaxation": {"source": "a calculated one from the Alexandria database", "space_group": "P-3m1", "cell": {"a": 7.056, "c": 9.673}, "sites": [["Rb", "1a", 0, 0, 0], ["Rb", "2d", "1/3", "2/3", 0.3753], ["Ag", "2d", "1/3", "2/3", 0.7985], ["Cu", "1b", 0, 0, 0.5], ["Cl", "2d", "1/3", "2/3", 0.0468], ["Cl", "6i", 0.1585, 0.8415, 0.6504]]}}, "notes_on_the_results": {"notes": ["With a gap as narrow as this crystal's, r²SCAN+rVV10 can put the wrong valley lowest, as it does in Ge.", "The crystal's relaxation began in space group P-3m1 with 14 atoms in the primitive cell, and didn't keep that symmetry.", "Through its 4 Cl, Ag shares corners with 3 Cu. Through its 6 Cl, Cu shares corners with 6 Ag. That count leaves out Rb.", "No lower state came from starting with parallel or opposed spins.", "The band gap is indirect, from a point near k = (0.27, 0, 0.4) to a point near k = (0.99, 0.4, −0.5). The least direct gap lies at a point near k = (0.01, 0.39, 0.42). Here k is in the reciprocal axes of the conventional cell.", "At its size, the gap in r²SCAN+rVV10 is typically 20 to 40% too narrow, by our tests, and can be under half the real one."], "on_the_method": {"known_error": "On compounds with a large volume per atom in our tests, it missed measured formation enthalpies by 0.06 eV per atom and volumes by 1.7% on average. Its competing phases and elements may have used any of our builds. Put on one zero, their energies agreed within 0.13 meV per atom in nine of ten, but about one magnetic run in fifty ended in another state."}}, "run_times": {"relaxation_and_ground_state": ["The learned potential PET-MAD, first guess at the structure, which DFT may not use (14 atoms): 12 s on 4 vCPUs (AMD EPYC).", "r²SCAN+rVV10 single point, 2 runs (14 atoms): 10 s (75 k-points, light settings) and 41 s (36 k-points, spin-polarised) on 4 vCPUs (Intel Xeon).", "r²SCAN+rVV10 single point, 8 runs (spin-polarised, light settings): from 9 s (14 atoms, 75 k-points) to 28 s (28 atoms, 36 k-points) on 16 vCPUs (Intel Xeon), summing to 2.1 min.", "r²SCAN+rVV10 relaxation, 8 runs: from 10 s (14 atoms, 144 k-points, 3 steps) to 2.4 min (28 atoms, 32 k-points, spin-polarised, 15 steps) on 16 vCPUs, summing to 5.9 min.", "r²SCAN+rVV10 relaxation, 4 runs (spin-polarised): from 2.3 min (14 atoms, 288 k-points, 2 steps) to 38 min (28 atoms, 32 k-points, 24 steps) on 32 vCPUs (Intel Xeon), summing to 72 min.", "r²SCAN+rVV10 relaxation, 4 runs: from 91 s (14 atoms, 144 k-points, 3 steps) to 3.9 min (14 atoms, 144 k-points, spin-polarised, 2 steps) on 16 vCPUs (Intel Xeon), summing to 11 min.", "r²SCAN+rVV10 single point, 3 runs: from 53 s (14 atoms, 36 k-points, spin-polarised) to 3.8 min (28 atoms, 48 k-points) on 16 vCPUs (Intel Xeon), summing to 7.7 min.", "r²SCAN+rVV10 single point (28 atoms, 120 k-points, spin-polarised): 3.4 min on 32 vCPUs (Intel Xeon).", "r²SCAN+rVV10 single point, 6 runs (14 atoms): from 11 s (30 k-points, light settings) to 74 s (128 k-points) on 4 vCPUs (Intel Xeon), summing to 4.0 min.", "r²SCAN+rVV10 relaxation (14 atoms, 50 k-points, 2 steps): 35 s on 4 vCPUs (Intel Xeon).", "r²SCAN+rVV10 single point with band energies, 3 runs (14 atoms, 72 k-points): from 29 s (bands at 30 k-points) to 3.3 min (bands at 68 k-points) on 4 vCPUs (Intel Xeon), summing to 4.4 min.", "Together these used 48 vCPU-hours."]}}